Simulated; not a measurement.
{"formula": "Cd(H2PO3)2·H2O", "space_group": "P-1", "property": "electronic permittivity and Born charges", "method": {"name": "HSE06 perturbation theory, with the ions held, on the structure from r²SCAN+rVV10", "program": "dft", "known_error": "In our tests of HSE06 on 19 crystals without moments, the electronic permittivity was typically 2% from the measured one, and at worst 35% too low, but no tested crystal was molecular or hydrogen-bonded."}, "notes": ["The indices and the reflectance, at normal incidence, hold well below the gap and above the vibrations, and the polarisability is by Clausius and Mossotti's relation. A single permittivity is a mean over directions, and the single index and the reflectance follow from the mean electronic permittivity. The principal indices are listed lowest first, and the birefringence is their spread.", "Tensors have x along a and y in the plane of a and b, and a Born tensor is that of the atom at its site's listed position, with a row for each direction of the field. An element's sites are numbered in the structure's order.", "The structure's stability wasn't tested in HSE06.", "The remaining notes are on the crystal's structure and ground state.", "The gap in r²SCAN+rVV10 is typically 20 to 30% too narrow, by our tests."], "values": {"electronic_permittivity": 2.52, "refractive_index": 1.59, "principal_refractive_indices": [1.556, 1.578, 1.626], "birefringence": 0.07, "reflectance_below_the_gap": 0.051, "electronic_polarisability_Å3_per_formula_unit": 13.0, "electronic_permittivity_tensor": [[2.62, 0.05, -0.04], [0.05, 2.45, -0.04], [-0.04, -0.04, 2.49]], "born_charges_e": [{"site": "Cd", "mean": 2.49, "tensor": [[2.53, 0.08, 0], [-0.1, 2.54, 0.02], [0.08, 0.09, 2.38]]}, {"site": "H1", "mean": 0.61, "tensor": [[0.83, 0.02, -0.46], [0.08, 0.38, -0.02], [-0.44, 0.04, 0.63]]}, {"site": "H2", "mean": -0.14, "tensor": [[-0.18, -0.03, 0.01], [-0.06, -0.1, 0.03], [-0.02, 0.04, -0.16]]}, {"site": "H3", "mean": 0.55, "tensor": [[0.94, -0.1, 0.02], [-0.1, 0.43, 0.04], [0.14, 0, 0.29]]}, {"site": "H4", "mean": -0.19, "tensor": [[-0.21, -0.04, -0.01], [-0.06, -0.17, 0.02], [-0.01, 0, -0.17]]}, {"site": "H5", "mean": 0.81, "tensor": [[0.32, 0.1, -0.16], [0.24, 0.64, -0.5], [-0.45, -0.57, 1.47]]}, {"site": "H6", "mean": 0.87, "tensor": [[1.8, 0.23, -0.07], [0.43, 0.44, 0], [-0.43, -0.06, 0.36]]}, {"site": "P1", "mean": 2.89, "tensor": [[2.89, 0.56, 0.15], [0.65, 2.63, -0.4], [0.22, -0.5, 3.14]]}, {"site": "P2", "mean": 2.87, "tensor": [[3.47, 0.33, 0.12], [0.36, 2.31, -0.45], [0.28, -0.35, 2.82]]}, {"site": "O1", "mean": -1.61, "tensor": [[-1.6, -0.59, -0.09], [-0.48, -1.9, -0.34], [-0.03, -0.38, -1.32]]}, {"site": "O2", "mean": -1.12, "tensor": [[-1.25, 0.1, 0.21], [0.07, -0.96, 0.14], [0.07, 0.06, -1.15]]}, {"site": "O3", "mean": -1.66, "tensor": [[-2.26, -0.6, -0.02], [-0.48, -1.73, -0.19], [-0.01, -0.14, -1.0]]}, {"site": "O4", "mean": -1.72, "tensor": [[-2.0, -0.33, 0.38], [-0.47, -1.33, 0.51], [0.69, 0.51, -1.84]]}, {"site": "O5", "mean": -1.47, "tensor": [[-1.83, -0.15, 0.6], [-0.31, -0.9, 0.22], [0.55, 0.16, -1.68]]}, {"site": "O6", "mean": -1.67, "tensor": [[-2.06, 0.23, -0.35], [0.12, -1.19, 0.4], [-0.28, 0.46, -1.77]]}, {"site": "O7", "mean": -1.5, "tensor": [[-1.4, 0.19, -0.33], [0.12, -1.1, 0.52], [-0.35, 0.66, -2.01]]}]}, "structure": {"cell": {"a": 6.739, "b": 7.369, "c": 7.902, "alpha": 113.59, "beta": 111, "gamma": 94.9}, "sites": [["Cd", "2i", 0.0706, 0.2651, 0.3712], ["H", "2i", 0.1368, 0.8435, 0.0646], ["H", "2i", 0.1357, 0.4377, 0.9404], ["H", "2i", 0.31, 0.7698, 0.9758], ["H", "2i", 0.3714, 0.9501, 0.5994], ["H", "2i", 0.3944, 0.2551, 0.1264], ["H", "2i", 0.4841, 0.3104, 0.6987], ["P", "2i", 0.188, 0.2582, 0.8401], ["P", "2i", 0.3888, 0.7477, 0.5311], ["O", "2i", -0.0018, 0.0799, 0.7678], ["O", "2i", 0.1577, 0.7758, 0.9397], ["O", "2i", 0.1908, 0.6217, 0.5213], ["O", "2i", 0.2508, 0.2716, 0.6788], ["O", "2i", 0.3686, 0.6744, 0.3094], ["O", "2i", 0.3888, 0.2529, 0.3262], ["O", "2i", 0.4083, 0.2571, 0.0043]], "relaxed_in": "r²SCAN+rVV10", "starting_structure": "a measured one from the Crystallography Open Database"}, "ground_state": {"method": "r²SCAN+rVV10", "program": "dft", "energy_above_hull_meV_per_atom": 9, "magnetic_order": "none"}, "notes_on_the_results": {"notes": ["Light that passes straight through the layers has indices of 1.561 and 1.621, which differ by 0.060."]}, "run_times": {"this_property": ["HSE06 single point (32 atoms, 8 k-points): 34 s on 16 vCPUs (Intel Xeon).", "HSE06 DFPT permittivity and Born charges with their ground state (32 atoms, 8 k-points, further k-points of its own for the field's response): 2.4 min on 16 vCPUs (Intel Xeon).", "Together these used 48 vCPU-minutes."]}}